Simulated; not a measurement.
{"formula": "BaMg2In3", "space_group": "Cmcm", "property": "orbital make-up of the electronic states", "method": {"name": "r²SCAN, with Löwdin's projections of the states", "program": "our DFT code", "known_error": "In our tests on 61 crystals, our DFT code and VASP agreed within 0.05 eV on a centre and 1 point on a share nine times in ten, but another choice of orbitals often changes a share by 10 to 60% of itself, and typically moves a centre by 0.1 eV, or by 0.3 for an early metal's d and 0.7 for a metal's p."}, "notes": ["Our DFT code projects the states on free atoms' orbitals, made orthogonal by Löwdin's method, and our own script averages over energy, so counts and shares are approximate.", "A shell's centre is the mean energy of the middle 80% of its filled states, over all its element's atoms, and its marks are the means around their 10% and 90% points. Its count includes its share of the bonds, so a formally empty shell has one too.", "Energies are from the Fermi level, and states are counted down to −17 eV. A shell may have gaps between its marks, so its centre is a mean and needn't be a level. Weight in a distant band can pull a mark far out, and the centre too.", "Densities of states are of both spins, and are converged to about 5%, except beside narrow peaks and in dips. Those at the Fermi level are averaged over about 0.1 eV, so beside a steep edge they take in its tail.", "The rest of the states lies in shells that aren't named, such as most elements' outer s, or in no orbital, as between the atoms. Most metals' empty p shells aren't projected on, so their neighbours' counts and shares take in part of that weight.", "The empty d shell of Ba is projected on for the shares, and not for the counts.", "The d shell of Ba is wide enough to take in part of the neighbours' states, so its weight at the Fermi level can be too high.", "These states are calculated without spin–orbit coupling, which would split Ba 5p and In 5p."], "values": {"filled_shells": {"Ba 5p": {"electrons_per_atom": 6.0, "centre_eV": -14.51, "lower_mark_eV": -14.7, "upper_mark_eV": -14.5}, "In 5s": {"electrons_per_atom": 1.4, "centre_eV": -5.68, "lower_mark_eV": -8.0, "upper_mark_eV": -1.8}, "In 5p": {"electrons_per_atom": 2.8, "centre_eV": -2.55, "lower_mark_eV": -6.3, "upper_mark_eV": -0.6}}, "states_at_the_fermi_level_per_eV_per_atom": 0.56, "mean_states_per_eV_per_atom_in_ranges_from_the_fermi_level": {"−1.5 to 0 eV": 0.37, "−0.3 to 0 eV": 0.38, "0 to 0.3 eV": 0.58, "0 to 1.5 eV": 0.55}, "shares_at_the_fermi_level_percent": {"In 5p": 46, "Ba 5d": 24, "In 5s": 14, "the rest": 16}, "states_at_the_fermi_level_per_eV_per_atom_of_its_element": {"Ba 5d": 0.81, "In 5s": 0.15, "In 5p": 0.51}}, "structure": {"cell": {"a": 11.922, "b": 9.545, "c": 6.087}, "sites": [["Ba", "4c", 0, 0.1739, 0.25], ["Mg", "8e", 0.2835, 0, 0], ["In", "4c", 0, 0.5543, 0.25], ["In", "8g", 0.1826, 0.7743, 0.25]], "relaxed_in": "r²SCAN", "starting_structure": "a calculated one from the Alexandria database"}, "ground_state": {"method": "r²SCAN", "program": "our DFT code", "energy_above_hull_meV_per_atom": 91, "magnetic_order": "none"}, "notes_on_the_results": {"notes": ["Within 1.5 eV of the Fermi level the density of states, per eV and atom and averaged over about 0.1 eV, is highest (0.66) at the lower end of that range. Within 1.5 eV of the Fermi level it is lowest (0.25) at −0.35 eV."]}, "run_times": {"this_property": ["Our DFT code, r²SCAN single point with density of states, 2 runs (12 atoms, 150 k-points, 891-point k-mesh for the density of states): 30 to 65 s each on 16 vCPUs (AMD EPYC).", "Of these, the runs added for the analysis of the shells (methods run: r²SCAN) used 8.0 vCPU-minutes.", "Of these, the runs added for the analysis of the Fermi level (methods run: r²SCAN) used 17 vCPU-minutes.", "A calculation may also rest on runs that weren't added for it."]}}